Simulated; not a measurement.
{"formula": "NiPt", "space_group": "I4_1/amd", "property": "electric field gradients and quadrupole couplings", "method": {"name": "r²SCAN", "program": "our DFT code", "known_error": "These runs use our DFT code's usual PAW data, as the ground state did."}, "notes": ["The gradients are for atoms at rest. Vzz is the tensor's principal value of largest size. A coupling is the size of eQVzz/h, for the isotope's tabulated quadrupole moment Q (Stone, IAEA, INDC(NDS)-0833, 2021).", "Spin–orbit coupling is left out, which can move the gradients at and beside Pt. In our tests it moved some heavy elements' by next to nothing, and Bi's in Bi₂Se₃ by over half.", "We haven't compared a gradient at Pt with measurement, so the known error doesn't cover it.", "The gradients are those of the magnetic state, whose order, uneven filling of the orbitals or slight distortion can give a site a gradient or an asymmetry that the structure's symmetry forbids. Where it makes a site's atoms differ, the largest is given. An NQR line leaves out the hyperfine field of that order, which would split it.", "The remaining notes are on the crystal's structure and ground state.", "r²SCAN can give a metal moments that are too large, or that the real one lacks, and can choose the wrong order."], "caution": "Some of these results are doubtful; see the notes after them.", "values": {"sites": {"Ni": {"Vzz_1e21_V_per_m2": -1.07, "asymmetry": 0.0, "isotope": "61Ni", "quadrupole_coupling_size_MHz": 4.2, "highest_NQR_line_MHz": 2.1}, "Pt": {"Vzz_1e21_V_per_m2": -3.8, "asymmetry": 0.0, "Vzz_axis": "along c"}}}, "structure": {"origin_choice": 2, "cell": {"a": 3.712, "c": 7.631}, "sites": [["Ni", "4a", 0, 0.75, 0.125], ["Pt", "4b", 0, 0.25, 0.375]], "relaxed_in": "r²SCAN", "starting_structure": "a calculated one from the Alexandria database"}, "ground_state": {"method": "r²SCAN", "program": "our DFT code", "energy_above_hull_meV_per_atom": 39, "magnetic_order": "ferromagnetic"}, "notes_on_the_results": {"notes": ["By Löwdin's projections in our DFT code, Pt's d orbitals hold 9.01 electrons, and dxy + dx²−y² − (dxz + dyz)/2 − dz² is +0.04, with z along the axis of Vzz. These counts move charge from anions to cations, so they compare only between sites with like neighbours, and to about 0.03 electron. A positive imbalance makes Vzz more positive, but uneven p orbitals, which aren't counted, often outweigh it.", "The gradient at Pt is what is left of large parts that cancel.", "The gradient at Ni is less sure than the known error says. In our repeats of gradients over 0.3 × 10²¹ V/m² that passed our other checks, our DFT code's and VASP's sizes differed by over a quarter at 17 of 48 sites of Ni, against 4% of the sites of most other elements.", "At Ni, a coarser mesh of k-points may change the gradient by up to a quarter, or by 0.04 × 10²¹ V/m² where it is small.", "The remaining notes are on the crystal's structure and ground state.", "The crystal lies 39 meV per atom above another structure of this formula, one from the Materials Project in space group P4/mmm."]}, "run_times": {"this_property": ["Our DFT code, r²SCAN single point with electric field gradients (4 atoms, 21,296 k-points, spin-polarised): 97 s on 16 vCPUs (Intel Xeon).", "Our DFT code, r²SCAN single point with electric field gradients on a coarser k-mesh as a check (4 atoms, 7,776 k-points, spin-polarised): 89 s on 4 vCPUs (Intel Xeon).", "Our DFT code, r²SCAN single point (4 atoms, 3,888 k-points, spin-polarised): 57 s on 4 vCPUs (AMD EPYC).", "Together these used 36 vCPU-minutes."]}}